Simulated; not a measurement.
{"formula": "CrRu5Ir6", "space_group": "Cmmm", "property": "relaxed structure and formation energy", "method": {"name": "r²SCAN", "program": "dft", "known_error": "On magnetic metals in our tests, it missed measured formation enthalpies by 0.08 eV per atom and volumes by 2% on average. Its competing phases and elements may have used any of our builds. Put on one zero, their energies agreed within 0.13 meV per atom in nine of ten, but about one magnetic run in fifty ended in another state."}, "notes": ["A learned potential took the relaxation's first steps, and DFT finished it. No distortion of lower symmetry was looked for, except any that an order of spins or orbitals brings, so the crystal may be unstable against one.", "The values with spin–orbit coupling rest on a further run, with no atom moved and the spins started along c. All the others leave it out.", "The hull is built from a list of measured and predicted phases of these elements, in the same method. Most of those were relaxed by a learned potential and then loosely by DFT, which in a few left the potential's cell as it was.", "In our tests the cohesive energies of 22 transition metals missed by 0.4 eV per atom on average, and a compound carries its elements' errors in proportion.", "The states at the Fermi level are averaged over about 0.1 eV.", "A label such as Ru1 counts that element's sites, in the structure's order.", "The formation energy is relative to antiferromagnetic bcc Cr, hcp Ru and fcc Ir.", "Our list of phases has no other structure of this formula, so none was compared.", "r²SCAN puts the magnetic metals Cr, Fe and Co too low in energy beside many of their compounds, so one that has been made can seem unstable, most of all where that element is among its competing phases. In our tests, the formation energies of CoSb, Co₂P, Zr₂Co, HfCo₂, FeGe, FeSi and Cr₃Si lay about 0.1 to 0.2 eV per atom above measured ones, but those of Pt's alloys with Cr or Fe (CrPt₃, FePt, FePt₃ and Fe₃Pt) lay about as far below.", "r²SCAN can give a metal moments that are too large, or that the real one lacks, and can choose the wrong order."], "values": {"formation_energy_eV_per_atom": -0.065, "energy_above_hull_meV_per_atom": 56, "cohesive_energy_eV_per_atom": 6.54, "band_gap_eV": 0.0, "states_at_fermi_level_per_eV_per_atom": 0.89, "unenhanced_sommerfeld_coefficient_mJ_per_K2_per_mol_of_atoms": 2.09, "density_g_per_cm3": 17.14, "volume_Å3_per_atom": 13.81, "magnetic_order": "antiferromagnetic", "kind_of_order_is_decided_in_this_method": true, "net_moment_μB_per_formula_unit": 0.0, "formation_energy_with_spin_orbit_eV_per_atom": -0.07, "band_gap_with_spin_orbit_eV": 0.0, "states_at_fermi_level_with_spin_orbit_per_eV_per_atom": 0.9, "dimensions_of_bonding": 3, "is_polar": false, "nearest_neighbours_Å": {"Ru–Ru": 2.65, "Ru–Ir": 2.67, "Cr–Ir": 2.68}, "neighbours": {"Cr": "8 Ir (4 at 2.68 and 4 at 2.70 Å) and 4 Ru at 2.71 Å [cuboctahedron]", "Ru1": "8 Ir at 2.69 Å and 4 Ru at 2.69 Å [cuboctahedron]", "Ru2": "2 Ru at 2.65 Å, 8 Ir (2 at 2.67, 4 at 2.69 and 2 at 2.72 Å) and 2 Cr at 2.71 Å [cuboctahedron]", "Ru3": "8 Ir (2 at 2.69 and 6 at 2.70 Å) and 4 Ru (2 at 2.69 and 2 at 2.70 Å) [cuboctahedron]", "Ir1": "6 Ru (4 at 2.69 and 2 at 2.72 Å), 4 Ir at 2.69 Å and 2 Cr at 2.70 Å [cuboctahedron]", "Ir2": "7 Ru (1 at 2.67, 3 at 2.69 and 3 at 2.70 Å), 1 Cr at 2.68 Å and 4 Ir (2 at 2.69 and 2 at 2.70 Å) [cuboctahedron]"}, "shortest_distances_of_other_pairs_Å": {"Cr–Cr": 3.81}, "lowest_mixture_of_other_formulas": [{"formula": "Ru2Ir", "space_group": "Cmcm", "share_of_atoms": 0.5, "formation_energy_eV_per_atom": -0.057, "structure_is_from": "Alexandria"}, {"formula": "CrIr3", "space_group": "Pm-3m", "share_of_atoms": 0.333, "formation_energy_eV_per_atom": -0.249, "structure_is_from": "the Materials Project"}, {"formula": "RuIr", "space_group": "Pmma", "share_of_atoms": 0.167, "formation_energy_eV_per_atom": -0.052, "structure_is_from": "our own calculations"}], "energy_above_that_mixture_meV_per_atom": 56}, "structure": {"cell": {"a": 3.808, "b": 11.435, "c": 7.614}, "sites": [["Cr", "2a", 0, 0, 0], ["Ru", "2d", 0, 0, 0.5], ["Ru", "4i", 0, 0.3308, 0], ["Ru", "4j", 0, 0.3336, 0.5], ["Ir", "4l", 0, 0.5, 0.251], ["Ir", "8n", 0, 0.1661, 0.249]], "relaxed_in": "r²SCAN", "before_relaxation": {"source": "a calculated one from the Alexandria database", "space_group": "Cmmm", "cell": {"a": 3.827, "b": 11.479, "c": 7.688}, "sites": [["Cr", "2a", 0, 0, 0], ["Ru", "2d", 0, 0, 0.5], ["Ru", "4i", 0, 0.3346, 0], ["Ru", "4j", 0, 0.333, 0.5], ["Ir", "4l", 0, 0.5, 0.2483], ["Ir", "8n", 0, 0.1654, 0.2481]]}}, "run_times": {"relaxation_and_ground_state": ["The learned potential PET-OMat, first guess at the structure, which DFT may not use (12 atoms): 10 s on 4 vCPUs (AMD EPYC).", "r²SCAN single point, 6 runs (12 atoms): from 19 s (216 k-points, light settings) to 43 s (216 k-points, spin-polarised, light settings) on 4 vCPUs (Intel Xeon), summing to 3.2 min.", "r²SCAN single point, 9 runs (spin-polarised): from 6 s (12 atoms, 270 k-points, light settings) to 1.7 min (24 atoms, 324 k-points) on 16 vCPUs, summing to 4.2 min.", "r²SCAN relaxation, 5 runs: from 13 s (12 atoms, 240 k-points, 6 steps) to 79 s (24 atoms, 144 k-points, spin-polarised, 4 steps) on 16 vCPUs, summing to 3.3 min.", "r²SCAN single point with band energies (24 atoms, 324 k-points, bands at 119 k-points, spin-polarised): 4.4 min on 16 vCPUs (Intel Xeon).", "r²SCAN single point with density of states (24 atoms, 81 k-points, 648-point k-mesh for the density of states, spin-polarised): 96 s on 16 vCPUs (Intel Xeon).", "r²SCAN+SOC single point with density of states (24 atoms, 81 k-points, 648-point k-mesh for the density of states): 4.0 min on 16 vCPUs (Intel Xeon).", "Together these used 4.9 vCPU-hours."]}}